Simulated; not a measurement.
{"subject": "A step of wet etching: the Si–O bond of Si(CH₃)(OH)₂–OSiH₃, attacked in water by F⁻, with 6 further water molecules", "context": "The cluster is a free molecule that stands for one site of a low-k organosilicate, with no lattice to hold it. The etchant is met in ammonium fluoride and buffered HF. Clusters and etchants are crossed systematically, so this needn't be a workable etch, and one step's rate isn't a film's etch rate.", "cluster_smiles": "C[Si:1](O)(O)[O:2][SiH3]", "etchant_smiles": "[F-:3]", "numbered_atoms": "1 is the centre, 2 leaves it, and 3 or an atom like it attacks. Protons on N, O, S and halogens are free to move, so the names are of the starting forms.", "total_charge": -1, "method": {"search": "A learned potential (OrbMol-v2), with a correction for the solvent that we fitted to DFT, searched at random for the complexes, intermediates and saddles, with protons passing directly or by way of the other molecules. It kept only paths on which the named etchant breaks the named bond, though a water may bind the centre too, and which leave the cluster's other bonds whole. So an attack by another of the molecules, on another bond or on a capping group may be faster. Most of that search ran on a quicker network that we taught to copy the potential, which then refined the lowest. All structures are closed shells, so no path by way of radicals, or of the solid's own electrons and holes, was searched.", "structures_and_vibrations": "B3LYP-D4 in PySCF, in a C-PCM continuum of water with SMD's radii (but at least 2 Å for metals), then converged the lowest candidates, followed each saddle downhill to both its ends by relaxations in short steps, and gave the vibrations, by differences of its forces. Its basis is def2-SVP on H to F, and def2-TZVP on heavier atoms without the main groups' f functions, with diffuse functions on N, chalcogens and halogens. Every structure, vibration and energy here is from DFT or beyond. ", "energies": "Final energies are single points by PySCF, in the def2-TZVPD basis with density fitting, in SMD's continuum of water at 25 °C, with SMD18's radii for Br and I and at least 2 Å for each metal. Elements past Kr have def2's scalar-relativistic core potentials, and there is no other relativity, no spin–orbit coupling and no counterpoise correction. The second continuum is C-PCM, with 1.2 times the van der Waals radii (1.32 Å for H, and at least 2.4 Å for metals) and no surface tensions. The values in a vacuum are on the same structures. There most ions with two or more negative charges don't bind their last electrons, which only the basis holds in. CCSD(T) is a composite estimate of its basis limit in a vacuum, with ωB97M-V's solvation energy added: Hartree–Fock in quadruple zeta, MP2's correlation extrapolated from triple and quadruple zeta (both by PySCF), and Psi4's DLPNO-CCSD(T) less its local MP2 in triple zeta, with its normal cut-offs, but for a tight one on pairs and looser ones on triples. The bases are jun-cc-pV(n+d)Z for H, B to F and Al to Cl, cc-pwCVnZ for the d block, and aug-cc-pwCVnZ less its highest diffuse shell for the heavier p block, with core potentials from Cu on. The d block's outer cores and the heavier p block's d shells are correlated, and other cores are frozen. On 14 small reactions of ours, the local approximation was 0.014 eV (0.6% of their mean size) from canonical CCSD(T) on average, and at most 0.04 eV (3%), and bound every complex a little too weakly.", "charges_and_bond_orders": "Charges, Wiberg's bond orders (both in intrinsic atomic orbitals) and frontier levels are ωB97M-V's in SMD. Atoms are numbered by their lines in that point's own structure, and angles are in degrees.", "free_energies": "A free energy adds to each method's energy the zero-point and thermal terms of a rigid rotor and harmonic oscillator, with Grimme's free-rotor entropy for soft modes, at 1 mol/L. Each state is the lowest arrangement that was found for it, with no symmetry number or entropy of conformers, so values are for one bond. Changes of conformer and of hydrogen bonds, the moves of protons away from an intermediate's centre or within the reactants' and products' complexes, and a metal's uptake of water are all taken to be fast.", "barriers_and_rates": "The barrier is the largest rise in free energy along the path, from the separate reactants, their complex, or any intermediate that is reached before that rise's top. B3LYP-D4, with estimated thermal terms, judges which minima off the path are so reached. But where such a minimum seemed deep enough to raise the barrier, and its way in lay within about 30 kJ/mol of that top, ωB97M-V at 25 °C settles it for all methods. Every method's barrier is along the path that is lowest by ωB97M-V, which needn't be its own lowest. Rates are Eyring's, with no tunnelling or recrossing. The continuum is that of pure water at 25 °C at every temperature, which is a rough stand-in for a hot or concentrated bath, and its own entropy is counted in the energy. Bringing molecules together costs a gas's entropy here, so a barrier from the separate reactants probably grows too fast with temperature, by roughly 15 kJ/mol in 100 K, and these rates give no reliable activation energy."}, "known_errors": "These calculations missed their check against measurements, in every method. On 31 measured rates of molecules in water, ωB97M-V's barriers are 13 kJ/mol (17%) off on average, which is over a hundredfold in rate. It orders 49 of 53 clearly different pairs of molecules' rates rightly, but its differences are about as far off as the measured ones are large. Against 19 etch rates of Si, Ge and their compounds, each taken as one site's barrier, it's 27 kJ/mol (30%) off, and orders only 16 of 21 clear pairs rightly, so it doesn't predict selectivities. Its 22 activation energies are 30 kJ/mol (51%) too low on average. No molecule tested an oxidation, fluoride's attack on Si, or any bond of Si or Ge but Si–O, and nothing tested HfO₂, ZrO₂, a low-k film or any III–V compound but AlN. For Si–O bonds, ωB97M-V's barriers are 13 kJ/mol (19%) too high on average for four methylsiloxanes with H₃O⁺ and OH⁻, but 30 (30%) too low against six etch rates of silica. In our own tests, three new searches in place of the one, with an earlier and less thorough way of following them up, moved 102 barriers by 4 kJ/mol (6%) on average, 13 of them by over 10, and by at most 26. Converging and vibrating the structures again in a triple-zeta basis on every atom moved 21 smaller cases' barriers by 1.2 kJ/mol (1.4%) on average, and by at most 4. The forces leave out the grid's response. Adding it, on a finer grid, moved 34 structures' free energies by 0.3 kJ/mol on average (0.4% of a typical barrier), and by at most 3.", "separate_reactants": {"about": "The zero of every level is the cluster alone at 1 mol/L, and the etchant together with its waters at 1 mol/L, each in the continuum. The etchant's waters are arranged as in a further search, for forms with fewer hydrogen bonds, whose softer vibrations lower the free energy. ", "cluster": {"centre": "Si2", "centre's_charge": 1.86, "centre's_neighbours": [{"atoms": "Si2–O5", "group": "O(Si), which leaves", "length_ang": 1.635, "bond_order": 0.72, "charge": -1.02, "hydrogen_bonds_accepted": 0}, {"atoms": "Si2–C1", "group": "CH₃", "length_ang": 1.839, "bond_order": 0.8, "charge": -0.94, "angle_from_the_leaving_atom": 112}, {"atoms": "Si2–O3", "group": "OH", "length_ang": 1.648, "bond_order": 0.75, "charge": -0.91, "hydrogen_bonds_accepted": 0, "angle_from_the_leaving_atom": 110}, {"atoms": "Si2–O4", "group": "OH", "length_ang": 1.653, "bond_order": 0.74, "charge": -0.92, "hydrogen_bonds_accepted": 0, "angle_from_the_leaving_atom": 104}], "highest_filled_eV": -10.98, "lowest_empty_eV": 0.73}, "etchant_with_its_waters": {"molecules": "F⁻ + 6 H₂O", "highest_filled_eV": -11.14, "imaginary_modes_counted_as_real_per_cm": ["4i"]}}, "mechanism": "associative: the centre takes a new group, and the bond breaks afterwards", "lowest_path_found": [{"point": "the reactants' complex", "molecules": "Si₂CH₈O₃ + F⁻ + 6 H₂O", "free_energy_at_25_C_kJ_per_mol": {"ωB97M-V": 20.1, "PBE0-D3(BJ)": 11.6, "r²SCAN-D4": 7.2, "LC-ωPBE-D3(BJ)": 24.3, "ωB97M-V in C-PCM": 10.8}, "energy_without_thermal_terms_by_ωB97M-V_kJ_per_mol": -70.8, "centre": "Si2", "centre's_charge": 1.83, "centre's_neighbours": [{"atoms": "Si2–O5", "group": "O(Si), which leaves", "length_ang": 1.639, "bond_order": 0.71, "charge": -1.01, "hydrogen_bonds_accepted": 0}, {"atoms": "Si2–C1", "group": "CH₃", "length_ang": 1.844, "bond_order": 0.8, "charge": -0.94, "angle_from_the_leaving_atom": 111}, {"atoms": "Si2–O3", "group": "OH", "length_ang": 1.639, "bond_order": 0.77, "charge": -0.92, "hydrogen_bonds_accepted": 1, "angle_from_the_leaving_atom": 110}, {"atoms": "Si2–O4", "group": "OH", "length_ang": 1.651, "bond_order": 0.73, "charge": -0.92, "hydrogen_bonds_accepted": 1, "angle_from_the_leaving_atom": 105}]}, {"point": "saddle 1", "what": "Between the two ends of its descents, Si2–F7 forms.", "unstable_mode_per_cm": "122i", "that_mode_mostly_changes": ["Si2–F7"], "free_energy_at_25_C_kJ_per_mol": {"ωB97M-V": 54.4, "PBE0-D3(BJ)": 55.0, "r²SCAN-D4": 49.6, "LC-ωPBE-D3(BJ)": 62.4, "ωB97M-V in C-PCM": 49.1}, "energy_without_thermal_terms_by_ωB97M-V_kJ_per_mol": -32.3, "centre": "Si2", "centre's_charge": 1.79, "centre's_neighbours": [{"atoms": "Si2–O5", "group": "O(Si), which leaves", "length_ang": 1.705, "bond_order": 0.61, "charge": -1.01, "hydrogen_bonds_accepted": 1}, {"atoms": "Si2–C1", "group": "CH₃", "length_ang": 1.861, "bond_order": 0.79, "charge": -0.92, "angle_from_the_leaving_atom": 104}, {"atoms": "Si2–O3", "group": "OH", "length_ang": 1.674, "bond_order": 0.71, "charge": -0.87, "hydrogen_bonds_accepted": 1, "angle_from_the_leaving_atom": 95}, {"atoms": "Si2–O4", "group": "OH", "length_ang": 1.671, "bond_order": 0.71, "charge": -0.88, "hydrogen_bonds_accepted": 1, "angle_from_the_leaving_atom": 95}, {"atoms": "Si2–F7", "group": "F", "length_ang": 2.155, "bond_order": 0.23, "charge": -0.65, "hydrogen_bonds_accepted": 2, "angle_from_the_leaving_atom": 172}], "other_imaginary_modes_counted_as_real_per_cm": ["2i"]}, {"point": "intermediate 1", "what": "an adduct", "molecules": "Si₂CH₈O₃F⁻ + 6 H₂O", "free_energy_at_25_C_kJ_per_mol": {"ωB97M-V": 52.2, "PBE0-D3(BJ)": 53.3, "r²SCAN-D4": 45.7, "LC-ωPBE-D3(BJ)": 62.6, "ωB97M-V in C-PCM": 40.0}, "energy_without_thermal_terms_by_ωB97M-V_kJ_per_mol": -44.5, "centre": "Si2", "centre's_charge": 1.8, "centre's_neighbours": [{"atoms": "Si2–O5", "group": "O(Si), which leaves", "length_ang": 1.806, "bond_order": 0.5, "charge": -1.03, "hydrogen_bonds_accepted": 1}, {"atoms": "Si2–C1", "group": "CH₃", "length_ang": 1.876, "bond_order": 0.77, "charge": -0.93, "angle_from_the_leaving_atom": 95}, {"atoms": "Si2–O3", "group": "OH", "length_ang": 1.701, "bond_order": 0.67, "charge": -0.88, "hydrogen_bonds_accepted": 1, "angle_from_the_leaving_atom": 89}, {"atoms": "Si2–O4", "group": "OH", "length_ang": 1.688, "bond_order": 0.69, "charge": -0.88, "hydrogen_bonds_accepted": 1, "angle_from_the_leaving_atom": 91}, {"atoms": "Si2–F7", "group": "F", "length_ang": 1.776, "bond_order": 0.43, "charge": -0.63, "hydrogen_bonds_accepted": 1, "angle_from_the_leaving_atom": 172}]}, {"point": "saddle 2", "what": "Between the two ends of its descents, Si2–O5 breaks.", "unstable_mode_per_cm": "179i", "that_mode_mostly_changes": ["Si2–O5"], "free_energy_at_25_C_kJ_per_mol": {"ωB97M-V": 76.3, "PBE0-D3(BJ)": 72.5, "r²SCAN-D4": 66.1, "LC-ωPBE-D3(BJ)": 86.6, "ωB97M-V in C-PCM": 62.1}, "energy_without_thermal_terms_by_ωB97M-V_kJ_per_mol": -19.1, "centre": "Si2", "centre's_charge": 1.83, "centre's_neighbours": [{"atoms": "Si2–O5", "group": "O(Si), which leaves", "length_ang": 2.303, "bond_order": 0.23, "charge": -1.04, "hydrogen_bonds_accepted": 2}, {"atoms": "Si2–C1", "group": "CH₃", "length_ang": 1.856, "bond_order": 0.8, "charge": -0.93, "angle_from_the_leaving_atom": 87}, {"atoms": "Si2–O3", "group": "OH", "length_ang": 1.655, "bond_order": 0.74, "charge": -0.89, "hydrogen_bonds_accepted": 1, "angle_from_the_leaving_atom": 85}, {"atoms": "Si2–O4", "group": "OH", "length_ang": 1.668, "bond_order": 0.72, "charge": -0.89, "hydrogen_bonds_accepted": 1, "angle_from_the_leaving_atom": 80}, {"atoms": "Si2–F7", "group": "F", "length_ang": 1.671, "bond_order": 0.54, "charge": -0.64, "hydrogen_bonds_accepted": 0, "angle_from_the_leaving_atom": 172}]}, {"point": "the products' complex", "molecules": "SiCH₅O₂F + SiH₃O⁻ + 6 H₂O", "free_energy_at_25_C_kJ_per_mol": {"ωB97M-V": 42.1, "PBE0-D3(BJ)": 26.6, "r²SCAN-D4": 22.2, "LC-ωPBE-D3(BJ)": 48.3, "ωB97M-V in C-PCM": 24.5}, "energy_without_thermal_terms_by_ωB97M-V_kJ_per_mol": -43.3, "centre": "Si2", "centre's_charge": 1.88, "centre's_neighbours": [{"atoms": "Si2–O5", "group": "O(Si), which leaves", "length_ang": 3.614, "bond_order": 0, "charge": -1.02, "hydrogen_bonds_accepted": 3}, {"atoms": "Si2–C1", "group": "CH₃", "length_ang": 1.836, "bond_order": 0.82, "charge": -0.94}, {"atoms": "Si2–O3", "group": "OH", "length_ang": 1.624, "bond_order": 0.81, "charge": -0.93, "hydrogen_bonds_accepted": 1}, {"atoms": "Si2–O4", "group": "OH", "length_ang": 1.637, "bond_order": 0.77, "charge": -0.92, "hydrogen_bonds_accepted": 1}, {"atoms": "Si2–F7", "group": "F", "length_ang": 1.635, "bond_order": 0.6, "charge": -0.6, "hydrogen_bonds_accepted": 0}], "imaginary_modes_counted_as_real_per_cm": ["14i"]}], "barrier": {"at_25_C_kJ_per_mol": {"ωB97M-V": 76.3, "PBE0-D3(BJ)": 72.5, "r²SCAN-D4": 66.1, "LC-ωPBE-D3(BJ)": 86.6, "ωB97M-V in C-PCM": 62.1}, "range_over_the_methods_kJ_per_mol": 24.5, "that_range_as_percent_of_ωB97M-V's_barrier": 32, "by_ωB97M-V_it_runs": "from the separate reactants to saddle 2", "its_parts_by_ωB97M-V_kJ_per_mol": {"energy_in_a_vacuum": -107.6, "the_continuum": 88.4, "zero_point_energy": 23.0, "thermal_enthalpy": -12.0, "minus_T_times_entropy": 84.4}, "the_same_rise_by_the_structures'_B3LYP-D4_kJ_per_mol": 81.3}, "rates": [{"celsius": 25, "barrier_by_ωB97M-V_kJ_per_mol": 76.3, "log10_of_the_rate_per_second_with_1_mol_per_L_of_etchant": {"ωB97M-V": -0.6, "PBE0-D3(BJ)": 0.1, "r²SCAN-D4": 1.2, "LC-ωPBE-D3(BJ)": -2.4, "ωB97M-V in C-PCM": 1.9}, "log10_of_the_dilute_rate_constant_from_the_separate_reactants_by_ωB97M-V_L_per_mol_s": -0.6}, {"celsius": 80, "barrier_by_ωB97M-V_kJ_per_mol": 90.8, "log10_of_the_rate_per_second_with_1_mol_per_L_of_etchant": {"ωB97M-V": -0.6, "PBE0-D3(BJ)": 0.0, "r²SCAN-D4": 0.9, "LC-ωPBE-D3(BJ)": -2.1, "ωB97M-V in C-PCM": 1.5}}], "net_reaction": {"about": "That bond's reaction with the neutral reagent, between separate molecules in the continuum with no explicit water, each at 1 mol/L but for water, which is pure. Against eight measured equilibria, ωB97M-V's net reactions are 28 kJ/mol (109%) too favourable for the four in which HF replaces a borate's OH, and 6 (47%) off on average for the rest. Against the NBS tables (Wagman et al., J. Phys. Chem. Ref. Data 11, Suppl. 2, 1982), ωB97M-V in SMD hydrates a lone HF 14 kJ/mol (43%) too weakly, and a water 4 kJ/mol (16%) too strongly, which by itself makes the side with HF too high.", "smiles": "C[Si](O)(O)O[SiH3] + F >> C[Si](O)(O)F + O[SiH3]", "free_energy_at_25_C_kJ_per_mol": {"ωB97M-V": -34.7, "PBE0-D3(BJ)": -32.7, "r²SCAN-D4": -36.9, "LC-ωPBE-D3(BJ)": -32.0, "CCSD(T)": -32.4, "ωB97M-V in C-PCM": -31.3}, "energy_without_thermal_terms_by_ωB97M-V_kJ_per_mol": -27.6}, "starts_in_the_search": 10224, "series": ["Si–OSiH₃, with OH or CH₃ on the centre, in which what changes is the number of CH₃ groups on the centre", "Si(OH)₂R–OSiH₃, in which what changes is the group R on the centre", "Si(CH₃)(OH)₂–OSiH₃ with each etchant"], "structures_ang": {"the separate cluster": ["C -0.397 -0.706 -1.971", "Si 0.187 -0.639 -0.228", "O 1.637 -1.423 -0.179", "O -0.876 -1.294 0.856", "O 0.368 0.902 0.288", "Si 0.000 2.008 1.450", "H -0.552 -1.749 -2.290", "H -1.351 -0.166 -2.078", "H 0.341 -0.245 -2.646", "H 2.095 -1.509 0.671", "H -1.137 -2.221 0.750", "H 0.542 1.575 2.761", "H 0.614 3.298 1.059", "H -1.471 2.168 1.558"], "the reactants' complex": ["C -2.893 -1.074 -1.350", "Si -1.518 -0.078 -0.631", "O -0.144 -0.466 -1.435", "O -1.336 -0.332 0.991", "O -1.826 1.525 -0.781", "Si -2.506 2.899 -0.195", "F 2.173 0.327 -0.682", "O 2.193 -0.316 1.923", "O 0.845 -3.092 -0.999", "O 0.154 1.657 2.334", "O 1.492 2.732 0.141", "O 3.389 -1.954 -1.209", "O 0.324 -2.340 1.652", "H -2.699 -2.152 -1.225", "H -3.007 -0.869 -2.427", "H -3.845 -0.836 -0.851", "H 0.748 -0.117 -1.131", "H -0.796 -1.126 1.267", "H -1.496 3.984 -0.218", "H -3.653 3.280 -1.055", "H -2.982 2.694 1.194", "H 2.248 -0.099 0.961", "H 1.568 0.361 2.263", "H 0.384 -2.274 -1.279", "H 1.794 -2.838 -1.070", "H 0.565 2.128 1.572", "H -0.447 1.004 1.916", "H 1.770 1.859 -0.241", "H 0.931 3.139 -0.535", "H 3.980 -2.142 -0.465", "H 3.001 -1.062 -1.011", "H 1.063 -1.702 1.812", "H 0.525 -2.721 0.764"], "saddle 1": ["C 0.448 1.270 -2.504", "Si 0.236 0.273 -0.947", "O -1.175 0.487 -0.072", "O 1.621 -0.220 -0.153", "O -0.176 -1.279 -1.517", "Si -1.076 -1.851 -2.766", "F 0.735 2.115 0.056", "O -2.013 -1.500 1.672", "O -0.152 4.423 -0.862", "O 0.540 1.996 2.687", "O -0.175 -3.298 0.503", "O 1.785 -2.001 2.006", "O -0.085 -0.594 3.504", "H 1.397 1.825 -2.485", "H -0.365 2.007 -2.601", "H 0.443 0.637 -3.405", "H -1.202 1.337 0.392", "H 2.069 0.539 0.252", "H -0.252 -1.979 -3.994", "H -2.220 -0.950 -3.056", "H -1.590 -3.190 -2.390", "H -1.480 -2.252 1.330", "H 0.118 0.326 3.212", "H -0.432 4.249 -1.772", "H 0.182 3.550 -0.536", "H 0.652 2.062 1.703", "H 1.389 2.280 3.057", "H -1.807 -0.780 1.032", "H -0.120 -2.655 -0.235", "H 1.808 -1.401 1.229", "H 1.177 -1.535 2.630", "H -0.831 -0.885 2.930", "H 0.551 -3.006 1.102"], "intermediate 1": ["C 1.054 0.742 -2.865", "Si 0.303 0.162 -1.247", "O -0.051 -1.489 -1.043", "O -0.129 1.312 -0.089", "O 1.889 -0.125 -0.433", "Si 3.430 0.375 -0.590", "F -1.354 0.314 -1.867", "O 1.513 1.856 2.154", "O -2.248 -2.549 0.185", "O -3.658 -0.235 -0.626", "O -2.350 1.133 1.480", "O -1.339 -1.261 2.502", "O 1.393 -0.900 2.214", "H 1.675 1.639 -2.701", "H 0.302 0.989 -3.627", "H 1.718 -0.036 -3.277", "H 0.709 -1.963 -0.674", "H 0.549 1.508 0.592", "H 3.533 1.853 -0.737", "H 4.097 -0.238 -1.771", "H 4.191 -0.022 0.623", "H 0.932 2.274 2.807", "H 1.487 0.892 2.368", "H -2.939 -1.898 -0.053", "H -1.457 -2.211 -0.303", "H -4.427 -0.062 -1.189", "H -2.866 -0.008 -1.168", "H -3.012 0.740 0.876", "H -1.561 1.251 0.892", "H -1.704 -0.376 2.262", "H -1.659 -1.830 1.763", "H 1.555 -0.769 1.253", "H 0.421 -1.067 2.292"], "saddle 2": ["C 0.583 1.963 -2.882", "Si -0.498 0.814 -1.903", "O -0.974 1.300 -0.395", "O -0.549 -0.811 -2.277", "O 1.432 0.113 -0.861", "Si 2.933 0.010 -1.461", "F -1.980 1.116 -2.614", "O 0.340 -0.432 3.217", "O -1.764 -2.446 -0.215", "O 0.705 -1.893 0.854", "O -2.960 -0.178 0.865", "O -2.335 -0.106 3.501", "O 1.109 1.526 1.377", "H -0.031 2.661 -3.472", "H 1.220 1.400 -3.583", "H 1.240 2.548 -2.223", "H -0.284 1.417 0.301", "H 0.260 -1.252 -1.975", "H 3.618 1.334 -1.550", "H 2.961 -0.576 -2.836", "H 3.798 -0.858 -0.607", "H 0.768 -0.612 4.067", "H -0.631 -0.336 3.408", "H -0.892 -2.324 0.241", "H -1.608 -2.004 -1.072", "H 0.600 -1.443 1.720", "H 0.987 -1.173 0.230", "H -2.646 -1.055 0.541", "H -2.327 0.443 0.436", "H -2.610 -0.145 2.545", "H -2.784 -0.853 3.924", "H 1.417 0.972 0.611", "H 0.903 0.881 2.089"], "the products' complex": ["C 3.000 0.403 -1.638", "Si 1.240 0.926 -1.643", "O 0.228 -0.344 -1.683", "O 0.937 1.939 -0.392", "O -2.181 -0.049 -1.003", "Si -3.437 -0.163 -2.012", "F 0.978 1.791 -3.005", "O -1.547 2.041 0.481", "O -1.686 -1.595 1.128", "O -1.006 0.443 2.743", "O 1.652 0.970 2.173", "O 2.725 -1.492 1.724", "O 0.745 -2.488 0.051", "H 3.225 -0.217 -2.521", "H 3.667 1.279 -1.649", "H 3.221 -0.188 -0.736", "H -0.779 -0.224 -1.440", "H -0.014 2.048 -0.072", "H -3.014 -0.157 -3.446", "H -4.400 0.968 -1.847", "H -4.223 -1.419 -1.808", "H -1.445 1.636 1.368", "H -1.887 1.285 -0.085", "H -1.949 -1.047 0.336", "H -0.835 -2.003 0.846", "H -1.423 0.372 3.614", "H -1.278 -0.371 2.231", "H 0.731 0.781 2.470", "H 1.529 1.359 1.281", "H 2.755 -1.948 2.578", "H 2.360 -0.590 1.926", "H 0.647 -1.776 -0.618", "H 1.464 -2.170 0.648"]}, "run_times": ["search by a learned potential (OrbMol-v2) plus a model of solvation (33 atoms): 744 s on 32 vCPUs (Intel Xeon).", "convergence of saddles, with the descents to their ends, by B3LYP-D4 in C-PCM water, in PySCF, 2 runs (33 atoms): 659 to 1,047 s each on 16 vCPUs (AMD EPYC).", "relaxation of the lowest candidates by B3LYP-D4 in C-PCM water, in PySCF, 3 runs (33 atoms): 484 to 798 s each on 16 vCPUs (AMD EPYC, Intel Xeon).", "vibrations by B3LYP-D4 in C-PCM water, in PySCF, 5 runs (33 atoms): 914 to 1,073 s each on 32 vCPUs (AMD EPYC, Intel Xeon).", "search by a learned potential (OrbMol-v2) plus a model of solvation, 2 runs (14 to 19 atoms): 100 to 645 s each on 16 vCPUs (AMD EPYC, Intel Xeon).", "relaxation of the lowest candidates by B3LYP-D4 in C-PCM water, in PySCF, 5 runs (2 to 19 atoms): 12 to 289 s each on 4 vCPUs (AMD EPYC).", "vibrations by B3LYP-D4 in C-PCM water, in PySCF, 4 runs (2 to 14 atoms): 7 to 393 s each on 4 vCPUs (AMD EPYC, Intel Xeon).", "vibrations by B3LYP-D4 in C-PCM water, in PySCF (19 atoms): 385 s on 16 vCPUs (AMD EPYC).", "search by a learned potential (OrbMol-v2) plus a model of solvation, 3 runs (2 to 10 atoms): 11 to 195 s each on 4 vCPUs (AMD EPYC).", "def2-TZVPD single points in PySCF, in four functionals in SMD water, and in ωB97M-V also in C-PCM and a vacuum, 5 runs (33 atoms): 908 to 1,019 s each on 8 vCPUs (AMD EPYC, Intel Xeon).", "def2-TZVPD single points in PySCF, in four functionals in SMD water, and in ωB97M-V also in C-PCM and a vacuum, 5 runs (2 to 19 atoms): 11 to 246 s each on 4 vCPUs (AMD EPYC)."]}